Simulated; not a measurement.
{"film": "amorphous In–Ga–Zn oxide (In:Ga:Zn = 5:1:3)", "defect": "an oxygen vacancy", "method": "Plane-wave PAW DFT in VASP 6.6.1, with the potentials In_d, Ga_d_GW, Zn, O and H, at 450 eV, in a periodic amorphous cell of about 72 metal atoms, made self-consistent at the one k-point (¼, ¼, ¼). Each run begins with a rough one in PBEsol, which in a charged cell gives a BRMIX warning, as it starts from neutral atoms. Every run is a single point at a structure that r²SCAN relaxed in our DFT code, in a cell that a learned potential had quenched. A defect's structure is a minimum from a search about one site. It needn't be the lowest there, nor its charge the stable one. The cell has one defect for about 100 O, and a uniform background cancels any charge. Its O are matched to the perfect film's by the least movement, which also names any vacant site, and a distance from the defect is from the nearest of that site and its H. r²SCAN and LAK are meta-GGAs, and HSE06 is a screened hybrid. A shift is a core electron's binding energy, as XPS sees it, less its element's mean in the perfect cell. An initial-state shift has no hole, and is that of the depth of r²SCAN's 1s level, for the metals too. A shift with the hole comes from the cost in total energy of taking an electron from one atom's O 1s, In 3d, Ga 2p or Zn 2p shell and out of the cell, while the valence electrons relax, without spin, and the atoms and the other core electrons are held. That cost less the 1s level's depth is set against its mean over eight O, or two atoms of that metal, drawn at random from the perfect cell, and the difference is added to the initial-state shift. A defect's cell is aligned with the perfect one on the levels of the half of the atoms that lie furthest from the defect. The atoms described are any hydroxyl's O, the nearest metal to any H on metal and, where electrons are trapped, the nearby metal or pair of metals whose spheres gain most s electrons in r²SCAN. Beside an H, those must also match the metals that hold the electrons in our DFT code. If that leaves no O or no metal, the most changed one is added, which is that within 4 Å whose 1s level the defect moves most, up or down. In, Ga and Zn count as bonded to O within 2.65, 2.35 and 2.5 Å, and to H within 2.45, 2.2 and 2.25, and H to O within 1.3.", "film's_making": "The film is modelled by 6 cubic, periodic and stoichiometric cells of 168 atoms, with no surface and no hydrogen of their own. A learned potential cooled each from a melt, at 10 K/ps from 1,900 to 700 K, at no pressure. 2 more of this film's cells were dropped for beginning to crystallise. r²SCAN relaxed the cells to zero pressure, though a cube keeps a shear stress of about 1 GPa, and aged them: it put a vacancy (neutral, and +2) or a proton at each O, or a hydride beside each metal atom, relaxed, undid that and relaxed again, and kept any form that was over 0.04 eV lower with no O–O or metal–metal bond. A wider search can still find lower ones. A sputtered or ALD film isn't made so, and its structure may differ.", "known_errors": "An initial-state shift can have the wrong sign beside a defect: in our first 450 or so defects, r²SCAN's hole added 0.4 to 1.0 eV at a hydroxyl, and took 0.3 to 1.0 eV from a metal with trapped electrons, 0.2 ± 0.1 from a hydride's metal and 0.1 ± 0.2 from an O beside a vacancy. Beside a charged defect that was alone, with no free carriers, the shifts would be roughly 0.2 eV higher for each positive charge and lower for each negative one, which can be 100% of them, and that isn't added. The few drawn atoms leave the zero of the shifts with a hole unsure by about 0.04 eV, or 8% of a shift of 0.5 eV. In five defects' cells, a cutoff of 600 eV or four k-points moved r²SCAN's shifts by at most 0.01 eV, or 2% of their mean size. Between gases, such shifts were within about 5% of those of PySCF with all electrons, though each metal had only two or three gases. No larger cell was tried, and no second code has repeated a film.", "lab_check": "Against hydroxyls' measured O 1s shifts in eight crystalline hydroxides and oxyhydroxides, r²SCAN's were 14% (0.16 eV) off on average, mostly too small, which passes our bar of 25%. LAK's and HSE06's were 12% off. In amorphous InGaZnO₄, ZnGa₂O₄ and ZnAl₂O₄, seven separations of O 1s from a metal's line, less the same in that metal's own oxide, were 92% (0.23 eV) off in r²SCAN, which misses that bar, though the sources themselves scatter by 0.1 to 0.3 eV. The shifts of metal–metal bonds in GaSe and InSe had the right sign and were 33% too small, but are too few for a test. No shift at a vacancy or a hydride was checked.", "series": "XPS shifts: oxygen vacancies in amorphous In–Ga–Zn oxide (In:Ga:Zn = 5:1:3)", "cell": {"name": "cell 5, site 83", "atoms_with_no_defect": "In40 Ga8 Zn24 O96", "side_Å": 12.97, "film's_density_g/cm³": 6.31}, "charge": "0", "metals_about_the_vacant_site_in_the_perfect_film": "InGaZn", "atoms_within_4_Å_of_the_defect_or_described_below,_by_their_numbers_in_this_cell,_xyz_in_Å": "the vacant site: 0.00 0.00 0.00; Ga 47: -1.21 -0.71 -0.25; Zn 48: -0.30 1.40 0.64; In 10: 2.08 -0.09 -0.50; O 126: 1.58 1.91 0.23; O 158: -1.20 -2.17 0.92; O 136: -1.10 -1.60 -1.96; O 95: 1.77 -2.22 -0.50; O 98: 1.54 0.47 -2.44; O 160: -2.93 0.02 -0.47; O 91: 2.79 -0.39 1.48; O 150: -1.53 2.84 -0.05; O 99: -0.89 1.91 2.51; Zn 69: 0.03 -0.49 -3.31; O 121: -1.12 1.27 -2.97; Zn 63: 0.45 -2.86 -1.87; In 20: 0.63 -3.27 1.06; Zn 68: 2.51 1.65 2.02; In 17: -2.72 1.89 -1.57; In 30: 0.71 2.31 -2.77; O 149: 1.07 -2.36 2.92; Zn 61: 2.08 -0.80 3.23", "about_this_form": ["In r²SCAN this form's highest filled level lies 0.3 to 0.7 eV under the conduction edge. "], "atoms": [{"line": "O 1s of atom 160", "is": "the most changed O within 4 Å", "neighbours_(and_how_many_O_each_metal_has)": "Ga at 1.88 Å (3 O), In at 2.05 Å (5 O), In at 2.18 Å (6 O)", "from_the_defect_Å": 2.96, "in_the_perfect_film": "Ga at 1.83 Å (4 O), In at 2.07 Å (5 O), In at 2.18 Å (6 O)", "moved_from_there_Å": 0.05, "initial-state_shift_in_r²SCAN_eV": -0.18, "of_which_the_change_from_the_perfect_film_eV": -0.2, "shift_with_the_hole_eV": {"r²SCAN": -0.28, "LAK": -0.28, "HSE06": -0.3}}, {"line": "Ga 2p of atom 47", "is": "a metal with a share of the trapped electrons", "neighbours": "O at 1.87, 1.88 and 1.93 Å; nearest metal Zn at 2.46 Å", "from_the_defect_Å": 1.42, "in_the_perfect_film": "O at 1.79, 1.83, 1.83 and 1.87 Å; nearest metal Zn at 3.07 Å", "moved_from_there_Å": 0.41, "s_electrons_gained_in_r²SCAN": 0.09, "initial-state_shift_in_r²SCAN_eV": -0.05, "of_which_the_change_from_the_perfect_film_eV": 0.38, "shift_with_the_hole_eV": {"r²SCAN": -0.6, "LAK": -0.63, "HSE06": -0.67}}, {"line": "Zn 2p of atom 48", "is": "a metal with a share of the trapped electrons", "neighbours": "O at 2.00, 2.02 and 2.03 Å; nearest metal Ga at 2.46 Å", "from_the_defect_Å": 1.57, "in_the_perfect_film": "O at 1.88, 1.97, 1.98 and 1.99 Å; nearest metal Zn at 3.03 Å", "moved_from_there_Å": 0.35, "s_electrons_gained_in_r²SCAN": 0.06, "initial-state_shift_in_r²SCAN_eV": 0.7, "of_which_the_change_from_the_perfect_film_eV": 0.76, "shift_with_the_hole_eV": {"r²SCAN": 0.02, "LAK": -0.02, "HSE06": -0.04}}], "other_atoms_within_4_Å": {"columns": "the atom (and its neighbours), its distance from the defect in Å, its initial-state shift in r²SCAN, and the change in that from the perfect film, in eV", "rows": ["In 10 (5 O, was 6 O) 2.15 0.06 0.50", "O 126 (InGaZn2) 2.49 0.00 0.20", "O 158 (InGaZn) 2.64 -0.16 0.08", "O 136 (GaZn3) 2.76 0.30 -0.04", "O 95 (In3Zn) 2.88 0.15 0.13", "O 98 (In2Zn, was In2Zn2) 2.92 -0.07 0.06", "O 91 (In2Zn2) 3.18 -0.16 0.10", "O 150 (In2Zn2) 3.23 0.10 -0.12", "O 99 (In2Zn2) 3.28 0.23 -0.05", "Zn 69 (5 O) 3.35 -0.13 -0.09", "O 121 (In2Zn2) 3.42 -0.36 -0.05", "Zn 63 (4 O) 3.45 0.26 -0.12", "In 20 (6 O) 3.49 -0.27 -0.02", "Zn 68 (5 O) 3.63 -0.18 0.04", "In 17 (6 O) 3.67 -0.52 -0.05", "In 30 (5 O) 3.68 0.06 0.01", "O 149 (In2Zn) 3.90 -0.08 -0.01", "Zn 61 (4 O) 3.93 0.13 0.01"]}, "initial-state_shifts_in_r²SCAN_of_the_cell's_95_O": {"mean_change_from_the_perfect_film_of_the_11_within_4_Å_eV": 0.01, "greatest_eV": {"here": 0.78, "at_the_same_sites_in_the_perfect_film": 0.98}, "number_over_+0.8_eV": {"here": 0, "at_the_same_sites_in_the_perfect_film": 2}}, "mean_seconds_for_one_hole_on_16_vCPUs,_with_the_last_two_starting_from_r²SCAN's_orbitals": {"the start in PBEsol": 286, "r²SCAN": 486, "LAK": 533, "HSE06": 2780}, "run_times": ["r²SCAN ground state, with core levels and field gradients, in VASP, 2 runs (167 to 168 atoms): 714 to 848 s each on 16 vCPUs (AMD EPYC, Intel Xeon).", "single points with a core hole in r²SCAN, then LAK, then HSE06, in VASP, 3 runs (167 atoms): 3,546 to 4,622 s each on 16 vCPUs (AMD EPYC).", "LAK ground state, with core levels and field gradients, in VASP (167 atoms): 987 s on 16 vCPUs (AMD EPYC).", "HSE06 ground state, with core levels and field gradients, in VASP (167 atoms): 2,306 s on 16 vCPUs (AMD EPYC)."]}